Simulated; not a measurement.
{"formula": "CuAl2", "space_group": "I4/mcm", "property": "dilute substitutional solute", "of": {"solute": "Si"}, "method": {"name": "r²SCAN supercell, relaxed in a fixed cell and corrected for its strain", "program": "dft", "known_error": "In pure non-magnetic metals, plain r²SCAN missed 22 measured heats of solution by 0.13 eV on average and up to 0.5, 32 changes of volume by 0.6 Å³ and up to 3.8, with transition metals' the worst, and 18 bindings with a vacancy by 0.07 eV and up to 0.2, and all three heats at saturation were 0.3 to 0.7 eV too high; no compound was checked."}, "notes": ["One atom of Si took the place of one of Cu or Al in a supercell of 48 atoms that repeats every 9.6 Å, and the atoms were relaxed in the fixed cell. Each of two unlike sites was calculated.", "The remaining notes are on the crystal's structure and ground state.", "A real form can lie above another if it is made at high pressure or temperature. DFT can also misrank two forms, as r²SCAN puts rutile above anatase, and hcp Co above bcc."], "values": {"replaces": "Cu", "heat_of_solution_from_its_element_eV": 0.47, "chemical_potential_of_the_replaced_atom_for_that_heat_from_its_element_eV": -0.48, "heat_of_solution_at_saturation_eV": 0.47, "change_of_volume_Å3_per_solute_atom": 4.1, "strongest_binding_with_a_neighbouring_vacancy_that_is_not_rare_at_that_chemical_potential_eV": 0.13, "that_vacancy_is_of": "Cu"}, "structure": {"cell": {"a": 5.997, "c": 4.805}, "sites": [["Cu", "4a", 0, 0, 0.25], ["Al", "8h", 0.1594, 0.6594, 0]], "relaxed_in": "r²SCAN", "starting_structure": "a measured one from the Crystallography Open Database"}, "ground_state": {"method": "r²SCAN", "program": "dft", "energy_above_hull_meV_per_atom": 52, "magnetic_order": "none"}, "notes_on_the_results": {"notes": ["Its heat of solution on Cu is 0.47 eV, counted from Si (space group Fd-3m). That is for the growth of the host that favours the solute most, with a chemical potential, counted from the element at 0 K, of −0.48 eV for Cu, in equilibrium with elemental Al and solid Cu₂Al₃ from the Materials Project. The heat would be 0.51 eV on Al, in the growth that favours each. None of the compounds of Si that were calculated would form first in that growth, so the heat at saturation is the same. The higher the heat at saturation, the less dissolves.", "With the Si on Cu, relaxing moves the nearest atoms: 2 Cu by 0.05 Å inwards; 8 Al by 0.09 Å outwards. The Si stays on the site, and as nearest neighbours has 2 Cu at 2.35 Å and 8 Al at 2.64 Å. By the cell's stress and the host's bulk modulus, each atom of Si would swell the crystal by 4.1 Å³, or 29% of a mean atom's volume. This state has no moments, and no run started with one on the solute.", "On Al the Si would change the volume by −1.6 Å³, and has 4 Cu at 2.52 Å and 3 Al at 2.58 to 2.82 Å.", "Its binding energy with a vacancy of Cu at 2.40 Å is 0.13 eV, so they attract. There the Si, which is on Cu, moves 0.13 Å towards the empty site. With other neighbours it is 0.35 eV for Al at 2.56 Å. Each is counted from the solute and the vacancy in cells of their own, with every cell corrected for its strain. A lone vacancy takes 0.64 eV on Cu and 1.35 eV on Al, in the growth for which the heat of solution is given. The vacancies' order may differ at other chemical potentials. No other form of a vacancy was sought, such as one in which another element's atom has moved in or two neighbours have bonded, and that can be much cheaper. A kind that takes over 0.3 eV more than the cheapest is rare, and its binding doesn't count. No binding was calculated with the Si on Al, where its heat is within 0.1 eV of the lowest.", "No site between the atoms was calculated. Each cell without a vacancy was relaxed again after the Si had been pushed 0.3 Å off its place, so that no symmetry could hold it. That gained no more than 0.02 eV. The cells with a vacancy kept their starting symmetry. A lower form may still have been missed. Zero-point motion and the entropy of vibrations are left out.", "The remaining notes are on the crystal's structure and ground state.", "The crystal lies 52 meV per atom above another structure of this formula, one from the Materials Project in space group Fm-3m."]}, "run_times": {"this_property": ["Choice of a supercell: 2 s on 16 vCPUs (Intel Xeon).", "r²SCAN single point, 3 runs (6 atoms, 12×12×12 k-mesh): 9 to 13 s each on 4 vCPUs, summing to 32 s.", "r²SCAN single point, 12 runs: from 22 s (48 atoms, 3×3×3 k-mesh, spin-polarised) to 2.4 min (47 atoms, 6×6×6 k-mesh) on 16 vCPUs (AMD EPYC), summing to 11 min.", "r²SCAN relaxation in a fixed cell, 14 runs (3×3×3 k-mesh): from 15 s (48 atoms, 4 steps) to 49 s (48 atoms, 5 steps) on 16 vCPUs, summing to 6.8 min.", "Together these used 4.7 vCPU-hours.", "Its runs, timed or not, include those on the perfect crystal, but not any shared ones behind its elements' energies and its competing phases."]}}